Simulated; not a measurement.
{"formula": "Cs5Rb3Cl8", "space_group": "R-3m", "property": "effective masses", "method": {"name": "r²SCAN+rVV10 without spin–orbit coupling or phonons, as the bare bands' conductivity masses, averaged over each edge's carriers at 300 K", "program": "The DFT code and BoltzTraP2 26.3.1", "known_error": "In our tests against HSE06 with spin–orbit coupling, r²SCAN's mean masses were 8% off for the electrons of 12 semiconductors and 13% off for the holes of nine, which were mostly too light."}, "notes": ["A carrier's mass is the harmonic mean over directions.", "The distance to the next band is the least at one k-point, among the states within 0.1 eV of the edge.", "Spin–orbit coupling splits a degenerate valence top, and can make the holes' density-of-states mass lighter.", "The remaining notes are on the crystal's structure and ground state.", "The gap of a halide in r²SCAN+rVV10 is typically 25 to 35% too narrow, by our tests."], "structure": {"cell": {"a": 9.579, "c": 23.584}, "sites": [["Cs", "3a", 0, 0, 0], ["Cs", "3b", 0, 0, 0.5], ["Cs", "9d", 0.5, 0, 0.5], ["Rb", "9e", 0.5, 0, 0], ["Cl", "6c", 0, 0, 0.2553], ["Cl", "18h", 0.1629, 0.8371, 0.5871]], "relaxed_in": "r²SCAN+rVV10", "starting_structure": "a calculated one from the Alexandria database"}, "values": {"electron_mass_mₑ": 0.43, "electron_density_of_states_mass_mₑ": 0.42, "effective_density_of_conduction_states_at_300_K_per_cm3": 6.9e+18, "conduction_bottom_at": "Γ", "distance_to_the_next_conduction_band_eV": 0.39, "hole_mass_mₑ": 2.4, "hole_masses_by_direction_mₑ": {"in the ab plane": 2.4, "along c": 2.5}, "hole_density_of_states_mass_mₑ": 14, "effective_density_of_valence_states_at_300_K_per_cm3": 1.3e+21, "valence_top_at": "Γ", "distance_to_the_next_valence_band_eV": 0.0}, "ground_state": {"method": "r²SCAN+rVV10", "program": "dft", "energy_above_hull_meV_per_atom": 31, "magnetic_order": "none"}, "notes_on_the_results": {"notes": ["Three bands meet at the valence top, to within 5 meV."]}, "run_times": {"this_property": ["r²SCAN+rVV10 single point with band energies, 5 runs (16 atoms, 16 k-points): from 7 s (bands at 16 k-points) to 50 s (bands at 320 k-points) on 16 vCPUs, summing to 2.1 min.", "r²SCAN+rVV10 single point with band energies (16 atoms, 16 k-points, bands at 1 k-point): 11 s on 4 vCPUs (Intel Xeon).", "BoltzTraP2, band interpolation and Boltzmann transport (16 atoms, 22 bands, 354 irreducible k-points): 5 s on 4 vCPUs (AMD EPYC).", "Together these used 35 vCPU-minutes."]}}